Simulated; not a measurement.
{"formula": "La7AgMn8O23", "space_group": "Pm", "property": "magnetic ground state among collinear orders", "method": {"name": "r²SCAN+U (U = 1.7 eV on Mn)", "program": "dft", "known_error": "On oxides and halides with a U in our tests, it told rightly whether a magnet has a net moment or is an antiferromagnet in 158 of 184, missed measured ordered moments by 0.3 μB on average, and gave an order to 10 of 11 that really have none. Its competing phases and elements may have used any of our builds. Put on one zero, their energies agreed within 0.13 meV per atom in nine of ten, but about one magnetic run in fifty ended in another state."}, "notes": ["The moments are spins alone, and a site's is that within a sphere whose radius is about 0.4 of its atom's shortest bond.", "A label such as Mn2 counts that element's sites, in the structure's order.", "The polarisation is averaged over about 0.1 eV."], "caution": "Some of these results are doubtful; see the notes after them.", "structure": {"cell": {"a": 7.817, "b": 7.838, "c": 7.819, "beta": 90.02}, "sites": [["Ag", "1a", 0, 0, 0], ["La", "1a", 0.0077, 0, 0.4791], ["La", "1a", 0.4755, 0, 0.0035], ["La", "1a", 0.5034, 0, 0.497], ["La", "1b", 0.4744, 0.5, 0.5024], ["La", "1b", 0.4827, 0.5, 0.0108], ["La", "1b", 0.9799, 0.5, 0.0164], ["La", "1b", 0.9861, 0.5, 0.5166], ["Mn", "2c", 0.2377, 0.2467, 0.7575], ["Mn", "2c", 0.2394, 0.2499, 0.2522], ["Mn", "2c", 0.7425, 0.2461, 0.2534], ["Mn", "2c", 0.7426, 0.2543, 0.7567], ["O", "1a", 0.194, 0, 0.7388], ["O", "1a", 0.2763, 0, 0.2755], ["O", "1a", 0.6943, 0, 0.2262], ["O", "1b", 0.2108, 0.5, 0.2366], ["O", "1b", 0.2883, 0.5, 0.766], ["O", "1b", 0.6933, 0.5, 0.6982], ["O", "1b", 0.7755, 0.5, 0.2899], ["O", "2c", 0.224, 0.2692, 0.5062], ["O", "2c", 0.2715, 0.2425, 0.0043], ["O", "2c", 0.4935, 0.2835, 0.2755], ["O", "2c", 0.5034, 0.1896, 0.7445], ["O", "2c", 0.7205, 0.2917, 0.9989], ["O", "2c", 0.7651, 0.1939, 0.5164], ["O", "2c", 0.9839, 0.3032, 0.7685], ["O", "2c", 0.9895, 0.2214, 0.2398]], "relaxed_in": "r²SCAN+U (U = 1.7 eV on Mn)", "starting_structure": "a calculated one from the Open Quantum Materials Database"}, "values": {"magnetic_order": "ferromagnetic", "kind_of_order_is_decided_in_this_method": true, "net_moment_μB_per_formula_unit": 32.0, "magnetisation_T": 0.78, "site_moments_μB": {"Mn2": 3.39, "Mn4": 3.37, "Mn1": 3.46, "Mn3": 3.44, "O6": 0.15}, "spin_polarisation_at_fermi_level_percent": 100, "whole_band_gap_of_the_insulating_spin_eV": 2.98, "list_of_orders_from_another_structure_or_filling": [{"order": "parallel spins", "energy_meV_per_magnetic_atom": 0}, {"order": "spins opposed in all of the Mn–Mn pairs at 3.84 Å, none at 3.85 Å, 1/10 at 3.89 Å and none at 3.94 Å", "energy_meV_per_magnetic_atom": 15.0}, {"order": "spins opposed in none of the Mn–Mn pairs at 3.84 Å, none at 3.85 Å, 2/5 at 3.89 Å and half at 3.94 Å", "energy_meV_per_magnetic_atom": 51}, {"order": "spins opposed in all of the Mn–Mn pairs at 3.84 Å, all at 3.85 Å, 1/5 at 3.89 Å and none at 3.94 Å", "energy_meV_per_magnetic_atom": 71}, {"order": "spins opposed in all of the Mn–Mn pairs at 3.84 Å, all at 3.85 Å, all at 3.89 Å and all at 3.94 Å", "energy_meV_per_magnetic_atom": 248}]}, "ground_state": {"method": "r²SCAN+U", "program": "dft", "energy_above_hull_meV_per_atom": 55}, "notes_on_the_results": {"notes": ["By their coarse meshes of k-points, the list's energies can be several meV off.", "The runs in the list of orders had another structure, spin state or filling of the orbitals than the ground state, so their energies don't measure the coupling of its spins.", "The pairs that O bridges at over 140° are Mn–O–Mn at 3.85 to 3.98 Å (145 to 168°).", "This is the lowest state found from 14 collinear starts. The list's distances and energies, per Mn, are from rougher runs with fewer k-points, on the structure to which parallel spins first relaxed. With the two compared states relaxed and with the full k-points, the best other state of short period (spins opposed in none of the pairs at 3.84 Å, none at 3.85 Å, 2/5 at 3.89 Å and half at 3.94 Å) lies 40 meV per Mn higher. An order that turns over less often, as with two layers up and two down, or unevenly, as with one spin in four, lies closer to parallel spins, at +14.4 meV per Mn with the full k-points, but isn't counted as the best other state. The list leaves out further states.", "Parallel spins end 4.4 meV per Mn lower from a later start than from their first one, which may come from another structure, other moments or another filling of the orbitals.", "The electrons with a U may settle in several states, and this is the lowest that a search found in this cell.", "r²SCAN+U can leave a compound of trivalent Mn without a gap, and in another magnetic order, where the real one is an insulating antiferromagnet.", "It is a half-metal, with its gap in the minority spin.", "The crystal comes out as a metal with its U, which suits insulators: a U favours moments, and an order of charges or orbitals that would open a gap can be missed.", "The search for its ground state included starts in which octahedra of Mn had been given a Jahn–Teller distortion, and the lowest state came from those. Other distortions weren't searched for, so the crystal may be unstable against one.", "Only some of the orders were run again on the ground state's own structure, so another may lie closer.", "Its competing phases had fewer starts in their searches, so one with Mn may have a lower state too, which would raise the energy above the hull."]}}